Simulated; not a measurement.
{"formula": "RbHg2MnBr8", "space_group": "P-1", "property": "effective masses", "method": {"name": "r²SCAN+U+rVV10 without spin–orbit coupling or phonons, as the bare bands' conductivity masses, averaged over each edge's carriers at 300 K", "program": "The DFT code and BoltzTraP2 26.3.1", "known_error": "We have no test on magnets, whose masses depend strongly on the functional and the U."}, "notes": ["A carrier's mass is the harmonic mean over directions.", "The distance to the next band is the least at one k-point, among the states within 0.1 eV of the edge.", "A density-of-states mass is that of one band with both spins which would hold as many carriers.", "Spin–orbit coupling on its heavy atoms can change the masses markedly.", "The moments are held in their order, which a real crystal may have lost at 300 K. Another order, even of nearly the same energy, can halve or double a heavy mass.", "These masses can depend strongly on the U, and with the same U two codes differed by a quarter in one of our tests. Real carriers in such a crystal may hop as small polarons, which are left out.", "Coordinates of k are in the reciprocal axes of the conventional cell.", "The remaining notes are on the crystal's structure and ground state.", "In our tests on five chlorides and bromides, the gap in r²SCAN with a U was up to 1.5 eV too narrow.", "r²SCAN+U+rVV10 can choose the wrong magnetic order, or give one to a crystal that really has none."], "caution": "Some of these results are doubtful; see the notes after them.", "structure": {"cell": {"a": 6.784, "b": 6.577, "c": 9.263, "alpha": 114.64, "beta": 90.29, "gamma": 101.87}, "sites": [["Rb", "1a", 0, 0, 0], ["Hg", "2i", 0.4508, 0.7101, 0.2183], ["Mn", "1b", 0, 0, 0.5], ["Br", "2i", 0.0595, 0.6479, 0.2193], ["Br", "2i", 0.2715, 0.9156, 0.6457], ["Br", "2i", 0.2463, 0.2759, 0.4463], ["Br", "2i", 0.5163, 0.2934, 0.0965]], "relaxed_in": "r²SCAN+U+rVV10 (U = 1.7 eV on Mn)", "starting_structure": "a calculated one from the Alexandria database"}, "values": {"electron_mass_mₑ": 1.6, "electron_masses_by_direction_mₑ": {"at 7° from [110]": 0.8, "at 15° from [1−11]": 2.5, "at 19° from the normal to the ab plane": 4.7}, "electron_density_of_states_mass_mₑ": 1.3, "effective_density_of_conduction_states_at_300_K_per_cm3": 3.7e+19, "conduction_bottom_at": "zone-boundary point k = (0.5, −0.5, 0.5)", "distance_to_the_next_conduction_band_of_its_spin_eV": 2.2, "distance_to_the_conduction_bottom_of_the_other_spin_eV": 1.79, "hole_mass_mₑ": 1.5, "hole_masses_by_direction_mₑ": {"at 13° from the normal to the ab plane": 0.81, "at 14° from [1−10]": 1.7, "at 6° from [110]": 8.0}, "hole_density_of_states_mass_mₑ": 1.6, "effective_density_of_valence_states_at_300_K_per_cm3": 5.3e+19, "valence_top_at": "near k = (0.18, 0.06, 0.42)", "distance_to_the_next_valence_band_of_its_spin_eV": 0.12, "distance_to_the_valence_top_of_the_other_spin_eV": 0.24}, "ground_state": {"method": "r²SCAN+U+rVV10", "program": "dft", "energy_above_hull_meV_per_atom": 49, "magnetic_order": "ferromagnetic", "kind_of_order_is_decided_in_this_method": false}, "notes_on_the_results": {"notes": ["The gap of these bands, 0.47 eV, is well under HSE06's, 1.19, so their edges may be other states than the real ones, or have other shapes.", "The real crystal may be a metal, without these band edges.", "The remaining notes are on the crystal's structure and ground state.", "The crystal's relaxation moved far from the starting structure.", "The magnetic order is undecided, since the lowest states are too close to rank with confidence.", "The gap depends on the order: in r²SCAN+U+rVV10 and on the same k-points, another state, with opposed spins and no net moment, has a gap that is 0.12 eV wider."]}, "run_times": {"this_property": ["r²SCAN+U+rVV10 single point with band energies, 6 runs (12 atoms, 120 k-points, spin-polarised): from 25 s (bands at 1 k-point) to 57 s (bands at 296 k-points) on 16 vCPUs, summing to 4.3 min.", "BoltzTraP2, band interpolation and Boltzmann transport (12 atoms, 9 bands, 603 irreducible k-points): 6 s on 4 vCPUs (Intel Xeon).", "Together these used 69 vCPU-minutes."]}}